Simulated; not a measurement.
{"series": "Ions by the loss of F from MoHₙF3, in the gas", "what_changes": "the number of H ligands, n", "about": "These values are gathered from the members' own records, and the series may have further members that aren't given here. A pair of members is compared in the methods that have both. The methods disagree on it if two put it in opposite orders, each by more than any stated margin, and it's otherwise too close to tell if one is within that margin. Signs are counted likewise. A percentage is null where the mean size is within the margin. Agreement between methods doesn't show that they're right.", "quantities": [{"quantity": "the threshold at 0 K of dissociative attachment, with the electron on what is lost, in eV", "methods_and_checks": ["A threshold is the least energy that an electron has to bring for the parts at rest, with no barrier or resonance calculated, and a negative one means that the step gives out energy. Single points in PySCF, in a triple-zeta basis with diffuse functions (quadruple zeta for CCSD(T)), on ωB97X-D3(BJ) structures, with a shared spin–orbit shift and, unless the value is vertical, zero-point energy. A member may never have been made. Each ion has the lowest form that any start reached. Other isomers weren't searched for, and may lie lower. Thresholds of attachment aren't checked against measurements."], "members": [{"member": "e⁻ + MoF3 → MoF2 + F⁻", "ωB97M-V": 2.11, "PBE0-D3(BJ)": 2.11, "r²SCAN-D4": 2.19, "B2GP-PLYP-D3(BJ)": 2.07, "CCSD(T)": 2.07}, {"member": "e⁻ + MoHF3 → MoHF2 + F⁻", "ωB97M-V": 1.84, "PBE0-D3(BJ)": 1.88, "r²SCAN-D4": 2.07, "B2GP-PLYP-D3(BJ)": 1.84, "CCSD(T)": 1.83}, {"member": "e⁻ + MoH2F3 → MoH2F2 + F⁻", "note": "The singlet of MoH2F2 lies too close to its triplet to be sure of its spin.", "ωB97M-V": 0.98, "PBE0-D3(BJ)": 1.06, "r²SCAN-D4": 1.21, "B2GP-PLYP-D3(BJ)": 0.98, "CCSD(T)": 1.04}], "agreement": {"margin": 0.05, "all methods": {"on_each_member's_sign": {"agree": 3, "disagree": 0}, "on_each_pair's_order": {"agree": 3, "disagree": 0}}, "PBE0-D3(BJ) against ωB97M-V": {"on_each_member's_sign": {"agree": 3, "disagree": 0}, "on_each_pair's_order": {"agree": 3, "disagree": 0}, "mean_difference": 0.04, "mean_absolute_difference_as_percent_of_the_mean_size": 2.4, "mean_absolute_difference_in_changes_between_members_as_percent_of_their_mean_size": 7.1}, "r²SCAN-D4 against ωB97M-V": {"on_each_member's_sign": {"agree": 3, "disagree": 0}, "on_each_pair's_order": {"agree": 3, "disagree": 0}, "mean_difference": 0.18, "mean_absolute_difference_as_percent_of_the_mean_size": 11.0, "mean_absolute_difference_in_changes_between_members_as_percent_of_their_mean_size": 13.3}, "B2GP-PLYP-D3(BJ) against ωB97M-V": {"on_each_member's_sign": {"agree": 3, "disagree": 0}, "on_each_pair's_order": {"agree": 3, "disagree": 0}, "mean_difference": -0.0133, "mean_absolute_difference_as_percent_of_the_mean_size": 0.8, "mean_absolute_difference_in_changes_between_members_as_percent_of_their_mean_size": 3.5}, "CCSD(T) against ωB97M-V": {"on_each_member's_sign": {"agree": 3, "disagree": 0}, "on_each_pair's_order": {"agree": 3, "disagree": 0}, "mean_difference": 0.00333, "mean_absolute_difference_as_percent_of_the_mean_size": 2.2, "mean_absolute_difference_in_changes_between_members_as_percent_of_their_mean_size": 8.8}}}, {"quantity": "the threshold at 0 K of dissociative ionisation, in eV", "methods_and_checks": ["A threshold is the least energy that an electron has to bring for the parts at rest, with no barrier or resonance calculated, and a negative one means that the step gives out energy. Single points in PySCF, in a triple-zeta basis with diffuse functions (quadruple zeta for CCSD(T)), on ωB97X-D3(BJ) structures, with a shared spin–orbit shift and, unless the value is vertical, zero-point energy. A member may never have been made. Each ion has the lowest form that any start reached. Other isomers weren't searched for, and may lie lower. The check that follows covers only the members that are marked as within it. On 16 measured thresholds of dissociative ionisation (of halomethanes, three hydrides and three carbonyls), ωB97M-V is off by a mean of 0.25 eV (2.1%), which passes the limit of 3% that was set beforehand, as do its trends."], "members": [{"member": "e⁻ + MoF3 → MoF2⁺ + F + 2 e⁻", "ωB97M-V": 14.12, "PBE0-D3(BJ)": 14.11, "r²SCAN-D4": 14.36, "B2GP-PLYP-D3(BJ)": 14.18, "CCSD(T)": 14.26}, {"member": "e⁻ + MoHF3 → MoHF2⁺ + F + 2 e⁻", "ωB97M-V": 14.21, "PBE0-D3(BJ)": 14.14, "r²SCAN-D4": 14.25, "B2GP-PLYP-D3(BJ)": 14.18, "CCSD(T)": 14.18}, {"member": "e⁻ + MoH2F3 → MoH2F2⁺ (rearranged) + F + 2 e⁻", "note": "MoH2F2⁺ has 1 new H–H contact at a bonding distance (0.89 Å). So this value isn't comparable with an intact ion's.", "ωB97M-V": 13.19, "PBE0-D3(BJ)": 13.28, "r²SCAN-D4": 13.56, "B2GP-PLYP-D3(BJ)": 13.26, "CCSD(T)": 13.33}], "agreement": {"margin": 0.05, "all methods": {"on_each_member's_sign": {"agree": 3, "disagree": 0}, "on_each_pair's_order": {"agree": 2, "disagree": 1}}, "PBE0-D3(BJ) against ωB97M-V": {"on_each_member's_sign": {"agree": 3, "disagree": 0}, "on_each_pair's_order": {"agree": 2, "disagree": 0, "too_close_to_tell": 1}, "mean_difference": 0.00333, "mean_absolute_difference_as_percent_of_the_mean_size": 0.4, "mean_absolute_difference_in_changes_between_members_as_percent_of_their_mean_size": 15.7}, "r²SCAN-D4 against ωB97M-V": {"on_each_member's_sign": {"agree": 3, "disagree": 0}, "on_each_pair's_order": {"agree": 2, "disagree": 1}, "mean_difference": 0.217, "mean_absolute_difference_as_percent_of_the_mean_size": 1.6, "mean_absolute_difference_in_changes_between_members_as_percent_of_their_mean_size": 32.4}, "B2GP-PLYP-D3(BJ) against ωB97M-V": {"on_each_member's_sign": {"agree": 3, "disagree": 0}, "on_each_pair's_order": {"agree": 2, "disagree": 0, "too_close_to_tell": 1}, "mean_difference": 0.0333, "mean_absolute_difference_as_percent_of_the_mean_size": 0.4, "mean_absolute_difference_in_changes_between_members_as_percent_of_their_mean_size": 9.8}, "CCSD(T) against ωB97M-V": {"on_each_member's_sign": {"agree": 3, "disagree": 0}, "on_each_pair's_order": {"agree": 2, "disagree": 1}, "mean_difference": 0.0833, "mean_absolute_difference_as_percent_of_the_mean_size": 0.7, "mean_absolute_difference_in_changes_between_members_as_percent_of_their_mean_size": 16.7}}}, {"quantity": "the threshold at 0 K of dissociative attachment, with the electron on what remains, in eV", "methods_and_checks": ["A threshold is the least energy that an electron has to bring for the parts at rest, with no barrier or resonance calculated, and a negative one means that the step gives out energy. Single points in PySCF, in a triple-zeta basis with diffuse functions (quadruple zeta for CCSD(T)), on ωB97X-D3(BJ) structures, with a shared spin–orbit shift and, unless the value is vertical, zero-point energy. A member may never have been made. Each ion has the lowest form that any start reached. Other isomers weren't searched for, and may lie lower. Thresholds of attachment aren't checked against measurements."], "members": [{"member": "e⁻ + MoF3 → MoF2⁻ + F", "note": "The quartet of MoF2⁻ lies too close to its sextet to be sure of its spin.", "ωB97M-V": 4.16, "PBE0-D3(BJ)": 3.94, "r²SCAN-D4": 4.14, "B2GP-PLYP-D3(BJ)": 4.07, "CCSD(T)": 3.99}, {"member": "e⁻ + MoHF3 → MoHF2⁻ + F", "ωB97M-V": 3.85, "PBE0-D3(BJ)": 3.77, "r²SCAN-D4": 4.06, "B2GP-PLYP-D3(BJ)": 3.87, "CCSD(T)": 3.78}, {"member": "e⁻ + MoH2F3 → MoH2F2⁻ + F", "note": "The doublet of MoH2F2⁻ lies too close to its quartet to be sure of its spin.", "ωB97M-V": 2.9, "PBE0-D3(BJ)": 2.93, "r²SCAN-D4": 3.21, "B2GP-PLYP-D3(BJ)": 2.98, "CCSD(T)": 2.93}], "agreement": {"margin": 0.05, "all methods": {"on_each_member's_sign": {"agree": 3, "disagree": 0}, "on_each_pair's_order": {"agree": 3, "disagree": 0}}, "PBE0-D3(BJ) against ωB97M-V": {"on_each_member's_sign": {"agree": 3, "disagree": 0}, "on_each_pair's_order": {"agree": 3, "disagree": 0}, "mean_difference": -0.09, "mean_absolute_difference_as_percent_of_the_mean_size": 3.0, "mean_absolute_difference_in_changes_between_members_as_percent_of_their_mean_size": 19.8}, "r²SCAN-D4 against ωB97M-V": {"on_each_member's_sign": {"agree": 3, "disagree": 0}, "on_each_pair's_order": {"agree": 3, "disagree": 0}, "mean_difference": 0.167, "mean_absolute_difference_as_percent_of_the_mean_size": 4.9, "mean_absolute_difference_in_changes_between_members_as_percent_of_their_mean_size": 26.2}, "B2GP-PLYP-D3(BJ) against ωB97M-V": {"on_each_member's_sign": {"agree": 3, "disagree": 0}, "on_each_pair's_order": {"agree": 3, "disagree": 0}, "mean_difference": 0.00333, "mean_absolute_difference_as_percent_of_the_mean_size": 1.7, "mean_absolute_difference_in_changes_between_members_as_percent_of_their_mean_size": 13.5}, "CCSD(T) against ωB97M-V": {"on_each_member's_sign": {"agree": 3, "disagree": 0}, "on_each_pair's_order": {"agree": 3, "disagree": 0}, "mean_difference": -0.07, "mean_absolute_difference_as_percent_of_the_mean_size": 2.5, "mean_absolute_difference_in_changes_between_members_as_percent_of_their_mean_size": 15.9}}}]}